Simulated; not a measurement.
{"formula": "Cs3CuHg2Cl9", "space_group": "P-3m1", "property": "relaxed structure and formation energy", "method": {"name": "r²SCAN+rVV10", "program": "dft"}, "notes": ["A learned potential took the relaxation's first steps, and DFT finished it. No distortion of lower symmetry was looked for, except any that an order of spins or orbitals brings, so the crystal may be unstable against one.", "The values with spin–orbit coupling rest on a further run, with no atom moved and the spins started along c. All the others leave it out.", "The hull is built from a list of measured and predicted phases of these elements, in the same method. Most of those were relaxed by a learned potential and then loosely by DFT, which in a few left the potential's cell as it was.", "In our tests the cohesive energies of 22 transition metals missed by 0.4 eV per atom on average, and a compound carries its elements' errors in proportion.", "The states at the Fermi level are averaged over about 0.1 eV.", "A label such as Cs1 counts that element's sites, in the structure's order.", "The formation energy is relative to bcc Cs, fcc Cu, solid Hg and Cl₂ molecules.", "Our list of phases has no other structure of this formula, so none was compared.", "r²SCAN binds monovalent Cu in halides too weakly against divalent Cu and the metal, by 0.3 to 0.5 eV for each Cu atom in our tests against measurement. So it makes the real CuCl, CuBr and CuI unstable, and halides with less Cu too stable.", "Without a U, r²SCAN+rVV10 can turn an insulating oxide or halide with moments into a metal.", "r²SCAN+rVV10 can give a metal moments that are too large, or that the real one lacks, and can choose the wrong order."], "caution": "Some of these results are doubtful; see the notes after them.", "structure": {"cell": {"a": 7.267, "c": 8.922}, "sites": [["Cs", "1a", 0, 0, 0], ["Cs", "2d", "1/3", "2/3", 0.3327], ["Cu", "1b", 0, 0, 0.5], ["Hg", "2d", "1/3", "2/3", 0.8189], ["Cl", "3e", 0.5, 0, 0], ["Cl", "6i", 0.1581, 0.8419, 0.6561]], "relaxed_in": "r²SCAN+rVV10", "before_relaxation": {"source": "a calculated one from the Alexandria database", "space_group": "P-3m1", "cell": {"a": 7.421, "c": 9.115}, "sites": [["Cs", "1a", 0, 0, 0], ["Cs", "2d", "1/3", "2/3", 0.3332], ["Cu", "1b", 0, 0, 0.5], ["Hg", "2d", "1/3", "2/3", 0.8188], ["Cl", "3e", 0.5, 0, 0], ["Cl", "6i", 0.1579, 0.8421, 0.6556]]}}, "values": {"formation_energy_eV_per_atom": -1.48, "energy_above_hull_meV_per_atom": 24, "cohesive_energy_eV_per_atom": 2.8, "band_gap_eV": 0.0, "states_at_fermi_level_per_eV_per_atom": 0.12, "unenhanced_sommerfeld_coefficient_mJ_per_K2_per_mol_of_atoms": 0.28, "density_g_per_cm3": 4.81, "volume_Å3_per_atom": 27.21, "magnetic_order": "antiferromagnetic", "kind_of_order_is_decided_in_this_method": true, "net_moment_μB_per_formula_unit": 0.0, "formation_energy_with_spin_orbit_eV_per_atom": -1.476, "band_gap_with_spin_orbit_eV": 0.0, "states_at_fermi_level_with_spin_orbit_per_eV_per_atom": 0.12, "dimensions_of_bonding": 3, "is_polar": false, "nearest_neighbours_Å": {"Cu–Cl": 2.43, "Hg–Cl": 2.64, "Cs–Cl": 3.63}, "neighbours": {"Cs1": "12 Cl (6 at 3.63 and 6 at 3.66 Å) [CsCl₁₂ cuboctahedron]", "Cs2": "12 Cl (6 at 3.63 and 6 at 3.64 Å) [CsCl₁₂ cuboctahedron]", "Cu": "6 Cl at 2.43 Å [CuCl₆ octahedron]", "Hg": "6 Cl (3 at 2.64 and 3 at 2.65 Å) [HgCl₆ octahedron]", "Cl1": "2 Hg at 2.65 Å (180° apart) and 4 Cs at 3.63 Å", "Cl2": "1 Cu at 2.43 Å, 1 Hg at 2.64 Å (Cu–Cl–Hg 178°) and 4 Cs (1 at 3.63, 2 at 3.64 and 1 at 3.66 Å)"}, "lowest_mixture_of_other_formulas": [{"formula": "Cs2CuHgCl6", "space_group": "I4/mmm", "share_of_atoms": 0.667, "formation_energy_eV_per_atom": -1.504, "structure_is_from": "Alexandria"}, {"formula": "CsHgCl3", "space_group": "P3_2", "share_of_atoms": 0.333, "formation_energy_eV_per_atom": -1.502, "structure_is_from": "the Materials Project"}], "energy_above_that_mixture_meV_per_atom": 24}, "notes_on_the_results": {"notes": ["Through its 6 Cl, Cu shares corners with 6 Hg. Through its 6 Cl, Hg shares corners with 3 Cu and 3 Hg (Hg–Cl–Hg 180°). That count leaves out Cs.", "The Cu ions lie on a symmetry axis and, by a rough count from the net moment, may have their d level partly filled. Uniform strains that split it led to no clearly lower state, but no run started from a Jahn–Teller distortion that alternates from ion to ion. So r²SCAN+rVV10 could have missed a gap that needs such a distortion, or an order of the orbitals or charges."], "on_the_method": {"known_error": "On compounds with a large volume per atom in our tests, it missed measured formation enthalpies by 0.06 eV per atom and volumes by 1.7% on average. Its competing phases and elements may have used any of our builds. Put on one zero, their energies agreed within 0.13 meV per atom in nine of ten, but about one magnetic run in fifty ended in another state."}}, "run_times": {"relaxation_and_ground_state": ["The learned potential PET-MAD, first guess at the structure, which DFT may not use (15 atoms): 12 s on 4 vCPUs (Intel Xeon).", "r²SCAN+rVV10 single point, 3 runs (15 atoms): from 10 s (36 k-points, spin-polarised, light settings) to 19 s (36 k-points, spin-polarised) on 4 vCPUs (Intel Xeon), summing to 40 s.", "r²SCAN+rVV10 single point, 9 runs (spin-polarised): from 7 s (15 atoms, 36 k-points, light settings) to 47 s (60 atoms, 16 k-points, light settings) on 16 vCPUs, summing to 3.9 min.", "r²SCAN+rVV10 relaxation (15 atoms, 5×5×5 k-mesh, spin-polarised, 5 steps): 24 s on 16 vCPUs (Intel Xeon).", "r²SCAN+rVV10 single point with band energies (30 atoms, 144 k-points, bands at 51 k-points, spin-polarised): 78 s on 16 vCPUs (Intel Xeon).", "r²SCAN+rVV10 single point with density of states (30 atoms, 36 k-points, 288-point k-mesh for the density of states, spin-polarised): 39 s on 16 vCPUs (AMD EPYC).", "r²SCAN+rVV10+SOC single point with density of states (30 atoms, 36 k-points, 288-point k-mesh for the density of states): 65 s on 16 vCPUs (AMD EPYC).", "Together these used 2.0 vCPU-hours."]}}